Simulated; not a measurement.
{"material": "amorphous SiO₂/largely crystalline HfO₂ with an oxide layer of 50% Dy and 50% Ga", "family": "dipole layers between amorphous silica and largely crystalline hafnia", "design": {"dopant": "Ga", "codopant": "Dy", "share": 50}, "added_cations_1e14_per_cm2": {"Dy": 3.63, "Ga": 3.63}, "method": "Learned potentials made this structure. NEP89 quenched the two films, and PET-MAD relaxed them, and then, with every mass set to 25 u, melted the middle of the stack at 5000 K, held it at 3200 K for 4.5 ps, cooled it to 1400 K in 9 ps and then to 100 K, and relaxed it. r²SCAN in our DFT code at 500 eV (PAW, Γ point, dipole correction) then relaxed it for up to 12 steps, towards 0.12 eV/Å. Atoms tagged 0 stayed where the potentials put them, and those tagged 2 moved as one body. The undoped stacks' and crystalline oxides' values were calculated beforehand in our DFT code, with the same PAW files. A threshold shift is the vacuum step of a blank, which is the same stack with a layer of HfO₂, less this stack's. The learned potential is poor for open 4f shells, so it melted Y in place of Dy, and only the DFT relaxation tells the two apart. There Dy is trivalent, with its 4f electrons held in the core, so their levels are left out of the gap.", "check_against_measurements": "This method missed its check: for six elements, differences between mean shifts were 0.32 V off, where 0.25 was allowed and predicting no change gives 0.44. That supports a large change's direction, and not its size. The other quantities are unchecked. Measured with Dy alone, in other stacks: about −0.25 V from a 1 nm cap, of which an unknown share reached the interface (Van Elshocht et al., Journal of Vacuum Science and Technology B 27, 209, 2009). No measured shift was compared for Ga.", "limits": "There is no silicon channel, gate metal or fixed charge, and the layer was put at the interface by hand. The potentials have no explicit long-range electrostatics. PET-MAD's energies favour large dipoles more than r²SCAN's do, so it probably exaggerates differences between layers. The slab's free faces can set its gap. The melt's height is fixed by an assumed volume for each oxide, which the added thickness mostly repeats.", "note": "This is one small glass. Its step scatters from glass to glass by 0.6 to 1.2 V, depending on the layer, so only the mean of many is a prediction. A state's shares are as our DFT code divides it among the atoms, and another division would give other shares.", "caution": "Some of these results are doubtful; see the notes after them.", "zero_of_the_shifts": "The blank only adds HfO₂ to HfO₂, which should shift nothing, yet its vacuum step lies 0.26 ± 0.05 V from that of the stack with no layer, for an unknown cause. So the zero of these shifts is unsure by about that much, and those from the blank were mostly more negative than the measured ones. This layer's mean shift is negative from the blank and positive from the stack with no layer, so the calculation doesn't show which way it moves a threshold.", "threshold_shift_of_all_cells_V": {"mean": -0.204, "standard_error": 0.069, "cells": 127, "mean_from_the_stack_with_no_layer": 0.061}, "r2SCAN": {"vacuum_step_hafnia_less_silica_eV": -1.099, "slab_gap_eV": 4.223, "highest_filled_state_shares": {"O": 0.95, "Si": 0.0, "Hf": 0.04, "Ga": 0.0, "Dy": 0.0}, "lowest_empty_state_shares": {"O": 0.58, "Si": 0.03, "Hf": 0.26, "Ga": 0.06, "Dy": 0.08}, "threshold_shift_V": -0.489, "largest_force_left_eV_per_angstrom": 0.082, "dopants": {"Dy": {"effective_coordination_number": 5.64, "oxygen_bond_angstrom": 2.27, "share_of_its_oxygens_on_Si": 0.25, "share_of_its_oxygens_on_Hf": 0.75}, "Ga": {"effective_coordination_number": 3.93, "oxygen_bond_angstrom": 1.84, "share_of_its_oxygens_on_Si": 0.6, "share_of_its_oxygens_on_Hf": 0.33}}, "Si_O_Si_bridges": 41, "oxygens_on_one_Si": 14, "O_O_bonds": 0}, "structure_from_the_learned_potentials": {"cell_angstrom": [10.5, 10.5, 29.0], "elements": "O Si O O Si O O O O O O O Si Si O O Si Si O O Si O O O O O O Si Si O Si Si O Si Si Si O Si O O O Si Si O O O O O Si Si O O Si Si O O O O O O Si O O O O Si O O O O Si O O O O Hf O O Hf O O O O O O O Hf O O O O O O Hf O O O O Hf O O O Hf Hf O O Hf Hf O O O O O O O O Hf O Hf O Hf Hf O Hf O Hf O Hf O Hf Hf O Hf O O Hf O Hf Hf O O Hf O Hf Ga O O Dy Dy O O O O Dy O O O O Ga Ga Dy Ga O O", "tags": "11101010001001110000010010011111101100010101111100010010000101001011001012222211221111222121212211221211112221111112122212222121211121212221121111111111111111111111", "positions_angstrom": [[3.059, 2.579, 9.967], [0.721, 9.242, 10.987], [10.119, 4.19, 9.941], [10.174, 3.996, 5.33], [6.08, 0.128, 11.728], [6.128, 1.006, 5.808], [4.483, 8.579, 10.602], [4.032, 7.667, 8.431], [0.287, 7.834, 7.646], [8.171, 8.088, 7.995], [4.895, 0.031, 12.878], [9.475, 1.37, 5.721], [5.433, 10.312, 6.702], [3.272, 4.135, 9.625], [9.968, 8.807, 9.99], [6.651, 9.097, 11.708], [9.619, 8.668, 8.396], [2.504, 10.096, 6.964], [2.319, 4.42, 5.708], [2.261, 8.677, 6.162], [0.765, 8.012, 6.101], [6.829, 7.116, 9.993], [1.303, 0.606, 6.591], [10.314, 9.224, 5.49], [5.618, 6.529, 12.084], [5.412, 8.695, 6.384], [7.575, 3.194, 5.632], [0.148, 8.897, 14.161], [4.212, 1.292, 13.677], [5.622, 0.82, 10.327], [5.861, 7.82, 11.069], [7.573, 2.554, 11.525], [0.38, 5.806, 12.051], [4.936, 7.294, 7.127], [5.267, 4.902, 11.764], [0.737, 4.645, 11.005], [6.409, 2.52, 7.934], [6.594, 1.3, 8.995], [6.242, 6.45, 7.574], [2.046, 5.071, 10.147], [8.523, 5.543, 8.554], [6.577, 2.832, 15.056], [10.264, 0.127, 6.375], [7.756, 2.02, 9.951], [8.889, 3.037, 12.283], [0.306, 8.924, 12.544], [4.587, 4.813, 10.312], [5.756, 3.049, 16.438], [9.132, 2.937, 6.038], [0.816, 5.0, 5.962], [6.099, 10.469, 8.185], [1.978, 8.298, 10.481], [6.217, 2.586, 6.309], [9.75, 4.507, 8.428], [1.103, 3.311, 11.857], [9.269, 3.171, 7.642], [0.504, 5.069, 7.56], [4.152, 6.164, 6.25], [0.719, 6.55, 5.398], [1.143, 0.296, 10.939], [3.755, 4.588, 6.481], [4.162, 4.747, 12.986], [2.544, 9.824, 8.556], [3.454, 4.271, 8.045], [8.009, 1.94, 15.085], [7.463, 6.754, 8.567], [6.448, 3.776, 11.692], [7.167, 1.166, 12.317], [3.888, 0.28, 6.561], [4.923, 3.544, 5.982], [3.239, 8.613, 9.503], [9.679, 10.195, 7.838], [1.418, 8.598, 18.207], [2.797, 2.232, 21.65], [0.071, 2.223, 21.845], [4.201, 7.473, 22.14], [2.829, 0.474, 23.601], [8.081, 0.475, 23.602], [8.473, 0.079, 16.09], [3.62, 7.837, 14.555], [0.065, 5.72, 21.849], [8.075, 3.974, 23.616], [2.224, 0.543, 17.635], [7.612, 2.407, 18.299], [4.0, 2.539, 18.058], [9.21, 9.525, 14.631], [9.448, 3.97, 22.14], [2.825, 3.972, 23.611], [0.39, 0.468, 23.66], [1.574, 0.106, 19.987], [2.788, 5.717, 21.653], [5.172, 5.663, 15.718], [8.038, 5.718, 21.655], [7.252, 6.041, 15.313], [8.048, 2.234, 21.655], [0.072, 9.218, 21.841], [6.532, 0.086, 19.234], [3.83, 7.529, 19.967], [1.539, 2.222, 23.233], [8.078, 7.471, 23.606], [2.336, 5.483, 17.748], [5.636, 7.478, 23.67], [5.661, 7.098, 17.628], [1.649, 1.04, 15.727], [8.883, 9.488, 17.773], [9.355, 4.162, 20.039], [4.201, 3.974, 22.14], [6.79, 2.226, 23.237], [5.317, 9.222, 21.848], [0.52, 2.166, 18.893], [9.346, 0.312, 19.973], [8.32, 6.719, 13.86], [9.254, 7.609, 20.01], [3.48, 3.834, 20.1], [6.664, 7.632, 19.22], [0.386, 7.471, 23.665], [5.848, 1.511, 18.034], [5.641, 0.474, 23.663], [9.453, 7.469, 22.137], [5.634, 3.974, 23.669], [7.886, 9.227, 19.56], [4.207, 0.476, 22.136], [2.826, 7.471, 23.608], [6.785, 5.723, 23.24], [5.322, 2.227, 21.847], [9.121, 2.314, 19.516], [5.314, 5.726, 21.854], [3.203, 5.654, 19.488], [2.795, 9.221, 21.652], [2.565, 1.952, 19.449], [3.865, 4.192, 16.714], [5.425, 2.278, 14.053], [1.538, 9.218, 23.232], [2.666, 5.411, 15.213], [8.047, 9.221, 21.653], [0.33, 10.349, 18.421], [0.384, 3.97, 23.666], [9.458, 0.47, 22.135], [6.788, 9.223, 23.234], [4.054, 0.528, 19.829], [4.853, 5.393, 18.341], [1.534, 5.718, 23.237], [6.39, 0.313, 16.467], [3.022, 9.308, 19.32], [9.946, 6.043, 13.592], [3.598, 0.57, 14.994], [1.313, 9.577, 15.094], [2.044, 7.401, 16.212], [8.207, 5.913, 19.396], [7.556, 5.937, 17.277], [10.214, 4.455, 14.488], [10.234, 0.85, 16.688], [2.623, 2.884, 15.784], [4.917, 9.341, 15.392], [7.189, 4.21, 14.517], [4.103, 8.461, 17.364], [0.477, 1.935, 14.34], [6.455, 7.902, 15.892], [9.382, 2.853, 14.023], [2.034, 1.815, 11.243], [1.825, 3.787, 13.935], [4.077, 6.13, 14.214], [3.033, 1.976, 12.852], [0.374, 7.331, 14.649]]}, "structure_after_r2SCAN": {"cell_angstrom": [10.5, 10.5, 29.0], "elements": "O Si O O Si O O O O O O O Si Si O O Si Si O O Si O O O O O O Si Si O Si Si O Si Si Si O Si O O O Si Si O O O O O Si Si O O Si Si O O O O O O Si O O O O Si O O O O Si O O O O Hf O O Hf O O O O O O O Hf O O O O O O Hf O O O O Hf O O O Hf Hf O O Hf Hf O O O O O O O O Hf O Hf O Hf Hf O Hf O Hf O Hf O Hf Hf O Hf O O Hf O Hf Hf O O Hf O Hf Ga O O Dy Dy O O O O Dy O O O O Ga Ga Dy Ga O O", "tags": "11101010001001110000010010011111101100010101111100010010000101001011001012222211221111222121212211221211112221111112122212222121211121212221121111111111111111111111", "positions_angstrom": [[3.175, 2.472, 9.915], [0.732, 9.12, 10.97], [10.126, 4.242, 9.95], [10.174, 3.996, 5.33], [6.113, 0.079, 11.704], [6.128, 1.006, 5.808], [4.474, 8.561, 10.605], [4.032, 7.667, 8.431], [0.287, 7.834, 7.646], [8.171, 8.088, 7.995], [4.934, -0.076, 12.849], [9.475, 1.37, 5.721], [5.433, 10.312, 6.702], [3.352, 4.042, 9.611], [9.956, 8.751, 9.988], [6.68, 9.048, 11.67], [9.619, 8.668, 8.396], [2.504, 10.096, 6.964], [2.319, 4.42, 5.708], [2.261, 8.677, 6.162], [0.765, 8.012, 6.101], [6.826, 7.089, 9.989], [1.303, 0.606, 6.591], [10.314, 9.224, 5.49], [5.613, 6.466, 12.045], [5.412, 8.695, 6.384], [7.575, 3.194, 5.632], [0.138, 8.719, 14.118], [4.203, 1.16, 13.644], [5.633, 0.812, 10.329], [5.852, 7.783, 11.058], [7.633, 2.492, 11.489], [0.616, 5.522, 12.214], [4.936, 7.294, 7.127], [5.332, 4.825, 11.69], [0.816, 4.486, 10.998], [6.409, 2.52, 7.934], [6.594, 1.3, 8.995], [6.242, 6.45, 7.574], [2.126, 4.938, 10.177], [8.523, 5.543, 8.554], [6.59, 2.683, 14.98], [10.264, 0.127, 6.375], [7.804, 1.951, 9.919], [8.952, 2.953, 12.245], [0.323, 8.735, 12.506], [4.689, 4.736, 10.223], [5.815, 2.896, 16.384], [9.132, 2.937, 6.038], [0.816, 5.0, 5.962], [6.099, 10.469, 8.185], [1.969, 8.18, 10.419], [6.217, 2.586, 6.309], [9.75, 4.507, 8.428], [1.107, 3.075, 11.727], [9.269, 3.171, 7.642], [0.504, 5.069, 7.56], [4.152, 6.164, 6.25], [0.719, 6.55, 5.398], [1.2, 0.152, 10.941], [3.755, 4.588, 6.481], [4.21, 4.586, 12.86], [2.544, 9.824, 8.556], [3.454, 4.271, 8.045], [7.99, 1.758, 15.007], [7.463, 6.754, 8.567], [6.539, 3.733, 11.623], [7.204, 1.113, 12.29], [3.888, 0.28, 6.561], [4.923, 3.544, 5.982], [3.231, 8.592, 9.493], [9.679, 10.195, 7.838], [1.387, 8.271, 18.084], [2.733, 1.933, 21.484], [0.008, 1.925, 21.679], [4.138, 7.174, 21.974], [2.766, 0.176, 23.435], [8.017, 0.177, 23.436], [8.441, -0.1, 16.026], [3.564, 7.618, 14.429], [0.001, 5.421, 21.683], [8.011, 3.676, 23.45], [2.211, 0.234, 17.528], [7.752, 1.956, 17.985], [4.012, 2.242, 17.893], [9.205, 9.365, 14.566], [9.384, 3.672, 21.975], [2.762, 3.673, 23.445], [0.327, 0.17, 23.494], [1.519, -0.185, 19.844], [2.725, 5.419, 21.487], [5.165, 5.452, 15.585], [7.975, 5.419, 21.489], [7.245, 5.888, 15.144], [7.984, 1.935, 21.489], [0.008, 8.92, 21.676], [6.5, -0.185, 19.088], [3.805, 7.242, 19.814], [1.475, 1.924, 23.067], [8.014, 7.172, 23.44], [2.317, 5.217, 17.614], [5.573, 7.179, 23.504], [5.628, 6.846, 17.454], [1.621, 0.85, 15.657], [8.845, 9.194, 17.618], [9.251, 3.864, 19.872], [4.138, 3.676, 21.974], [6.726, 1.927, 23.071], [5.254, 8.924, 21.683], [0.582, 1.967, 18.754], [9.329, 0.026, 19.806], [8.333, 6.52, 13.673], [9.224, 7.323, 19.839], [3.468, 3.542, 19.926], [6.635, 7.364, 19.047], [0.323, 7.173, 23.499], [5.866, 1.242, 17.872], [5.577, 0.176, 23.497], [9.389, 7.17, 21.972], [5.57, 3.676, 23.503], [7.846, 8.95, 19.404], [4.143, 0.178, 21.971], [2.762, 7.172, 23.442], [6.721, 5.425, 23.075], [5.259, 1.928, 21.682], [9.186, 2.022, 19.299], [5.251, 5.427, 21.688], [3.177, 5.372, 19.342], [2.732, 8.923, 21.486], [2.565, 1.664, 19.29], [3.879, 3.942, 16.586], [5.386, 2.176, 14.018], [1.474, 8.92, 23.067], [2.66, 5.18, 15.1], [7.984, 8.923, 21.487], [0.316, 9.995, 18.282], [0.32, 3.671, 23.501], [9.394, 0.172, 21.969], [6.724, 8.924, 23.069], [4.016, 0.22, 19.71], [4.836, 5.136, 18.195], [1.47, 5.42, 23.071], [6.329, 0.071, 16.309], [2.991, 9.026, 19.193], [9.969, 5.838, 13.589], [3.576, 0.4, 14.925], [1.322, 9.388, 15.026], [2.043, 7.151, 16.12], [8.175, 5.637, 19.218], [7.549, 5.729, 17.091], [10.184, 4.266, 14.531], [10.218, 0.617, 16.632], [2.599, 2.673, 15.67], [4.843, 9.124, 15.247], [7.214, 4.035, 14.403], [4.067, 8.208, 17.214], [0.443, 1.747, 14.273], [6.41, 7.703, 15.729], [9.356, 2.686, 13.996], [2.131, 1.656, 11.148], [1.752, 3.597, 13.833], [4.043, 5.921, 14.101], [3.04, 1.832, 12.793], [0.329, 7.159, 14.641]]}, "notes_on_the_results": {"known_limit": "Where our DFT code holds a lanthanide's 4f shell in the core, it uses pslibrary's PAW files with an added f projector. That projector was set by agreement with VASP, so a repeat in VASP isn't wholly independent. "}, "run_times": ["melt and quench of 2 cells with the learned potential PET-MAD, 64 runs (164 atoms): 2,379 to 7,115 s each on 4 vCPUs (AMD EPYC, Intel Xeon).", "r²SCAN relaxation in our DFT code, 128 runs (164 atoms): 133 to 1,207 s each on 16 vCPUs (AMD EPYC, Intel Xeon).", "HSE06 single point in our DFT code, 4 runs (164 atoms): 446 to 975 s each on 16 vCPUs (AMD EPYC, Intel Xeon)."]}